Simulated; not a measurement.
{"film": "amorphous In–Zn oxide (In:Zn = 1:2)", "defect": "one H in an oxygen vacancy", "method": "Plane-wave PAW DFT in VASP 6.6.1, with the potentials In_d, Ga_d_GW, Zn, O and H, at 450 eV, in a periodic amorphous cell of about 72 metal atoms, made self-consistent at the one k-point (¼, ¼, ¼). Each run begins with a rough one in PBEsol, which in a charged cell gives a BRMIX warning, as it starts from neutral atoms. Every run is a single point at a structure that r²SCAN relaxed in our DFT code, in a cell that a learned potential had quenched. A defect's structure is a minimum from a search about one site. It needn't be the lowest there, nor its charge the stable one. The cell has one defect for about 100 O, and a uniform background cancels any charge. Its O are matched to the perfect film's by the least movement, which also names any vacant site, and a distance from the defect is from the nearest of that site and its H. r²SCAN and LAK are meta-GGAs, and HSE06 is a screened hybrid. A quadrupole coupling, as NMR sees it, is C_Q = eQV_zz/h, where V_zz is the largest principal value in size of the electric field gradient at the nucleus, with the atoms at rest and no spin. η is that tensor's asymmetry, from 0 to 1, and near 1 the sign of C_Q means little. Q is 2.85783 for ²H, −25.58 for ¹⁷O, 772 for ¹¹⁵In, 107 for ⁷¹Ga and 122 for ⁶⁷Zn, in mb (Pyykkö, Mol. Phys. 116, 1328, 2018), the last good to 8%. The cores are frozen, so their polarisation is left out. The atoms described are any H, any hydroxyl's O, the nearest metal to any H on metal and, where electrons are trapped, the nearby metal or pair of metals whose spheres gain most s electrons in r²SCAN. Beside an H, those must also match the metals that hold the electrons in our DFT code. If that leaves no O or no metal, the most changed one is added, which is that within 4 Å whose 1s level the defect moves most, up or down. In, Ga and Zn count as bonded to O within 2.65, 2.35 and 2.5 Å, and to H within 2.45, 2.2 and 2.25, and H to O within 1.3.", "film's_making": "The film is modelled by 7 cubic, periodic and stoichiometric cells of 156 atoms, with no surface and no hydrogen of their own. A learned potential cooled each from a melt, at 10 K/ps from 1,900 to 700 K, at no pressure. 1 more of this film's cells was dropped for beginning to crystallise. r²SCAN relaxed the cells to zero pressure, though a cube keeps a shear stress of about 1 GPa, and aged them: it put a vacancy (neutral, and +2) or a proton at each O, or a hydride beside each metal atom, relaxed, undid that and relaxed again, and kept any form that was over 0.04 eV lower with no O–O or metal–metal bond. A wider search can still find lower ones. A sputtered or ALD film isn't made so, and its structure may differ.", "known_errors": "Against PySCF's r²SCAN with all electrons in 11 small molecules, the gradients at In, Ga and Zn were on average 10 to 12% too small with the usual potentials, and 2 to 4% with semicore ones, which free the next s and p shells. With either they were about 4% too small at O, and 3% too large at H. In four cells of amorphous InGaZnO₄, semicore potentials raised In's by 10%, Ga's by 9% and Zn's by 4%. No value here is corrected for that. In five defects' cells with the usual potentials, a cutoff of 600 eV or four k-points moved an element's in r²SCAN by under 1% on average. No larger cell was tried, and no second code has repeated a film.", "lab_check": "Against seven measured couplings of Zn, Ga and O in crystalline oxides and hydroxides, r²SCAN's median miss was 20%, which misses our bar of 15%, LAK's 20% and HSE06's 18%. r²SCAN's were 20 to 26% too small at three Ga, 43% at the one Zn, and up to 17% too large at three O. With semicore potentials, which we tried afterwards, its median miss was 18%. We found none at In or H, or in a film.", "series": "Quadrupole couplings: single H atoms in oxygen vacancies in amorphous In–Zn oxide (In:Zn = 1:2)", "cell": {"name": "cell 1, site 98", "atoms_with_no_defect": "In24 Zn48 O84", "side_Å": 12.46, "film's_density_g/cm³": 6.17}, "charge": "+1", "hydrogen_is": "H on metal", "metals_about_the_vacant_site_in_the_perfect_film": "In4", "atoms_within_4_Å_of_the_defect_or_described_below,_by_their_numbers_in_this_cell,_xyz_in_Å": "the vacant site: 0.31 0.00 -0.22; H 155: 0.00 0.00 0.00; In 0: -1.69 0.62 0.45; In 9: 0.82 -1.78 0.32; O 90: 2.17 -0.97 -1.21; In 13: 0.99 -0.07 -2.61; O 150: -1.18 2.31 -0.73; O 145: 2.23 -0.82 1.50; O 107: -1.19 -2.50 0.43; Zn 36: 0.93 2.75 -0.78; In 6: 1.99 1.32 1.72; O 116: 2.59 1.80 -0.28; O 117: -1.71 -0.33 2.41; O 148: -0.99 -0.28 -3.09; O 93: 0.75 2.02 -2.70; O 74: 0.66 2.90 1.47; O 140: -3.39 -0.38 -0.04; Zn 51: 3.75 0.26 -0.76; In 15: -1.42 2.21 -2.79; O 82: 0.89 -2.75 -2.81; O 87: -2.74 2.20 1.65; O 119: 1.26 0.77 3.64", "nuclei": [{"nucleus": "²H of atom 155", "is": "an H on metal", "neighbours_(and_how_many_O_each_metal_has)": "In at 1.86 Å (4 O), In at 1.99 Å (4 O); nearest O at 2.67 and 2.69 Å", "C_Q_MHz": {"r²SCAN": 0.05, "LAK": 0.052, "HSE06": 0.051}, "η": {"r²SCAN": 0.3, "LAK": 0.31, "HSE06": 0.29}}, {"nucleus": "¹⁷O of atom 90", "is": "the most changed O within 4 Å", "neighbours_(and_how_many_O_each_metal_has)": "In at 2.04 Å (4 O), Zn at 2.05 Å (5 O), Zn at 2.06 Å (4 O), In at 2.20 Å (4 O)", "from_the_defect_Å": 2.32, "in_the_perfect_film": "Zn at 1.95 Å (4 O), Zn at 2.00 Å (4 O), In at 2.06 Å (6 O), In at 2.31 Å (5 O)", "moved_from_there_Å": 0.98, "in_the_perfect_film_in_r²SCAN": {"C_Q_MHz": 2.37, "η": 0.96}, "C_Q_MHz": {"r²SCAN": 4.09, "LAK": 3.97, "HSE06": 4.24}, "η": {"r²SCAN": 0.25, "LAK": 0.23, "HSE06": 0.27}}, {"nucleus": "¹¹⁵In of atom 0", "is": "the nearest metal to an H on metal", "neighbours": "O at 2.03, 2.12, 2.18 and 2.24 Å; H at 1.86 Å; nearest metal Zn at 2.83 Å", "from_the_defect_Å": 1.86, "in_the_perfect_film": "O at 2.04, 2.11, 2.12, 2.20 and 2.26 Å; nearest metal Zn at 2.84 Å", "moved_from_there_Å": 0.09, "in_the_perfect_film_in_r²SCAN": {"C_Q_MHz": -237, "η": 0.7}, "C_Q_MHz": {"r²SCAN": -212, "LAK": -208, "HSE06": -221}, "η": {"r²SCAN": 0.62, "LAK": 0.62, "HSE06": 0.61}}], "other_atoms_within_4_Å": {"columns": "the atom (and its neighbours), its distance from the defect in Å, C_Q in MHz in the perfect film in r²SCAN, the same here in r²SCAN, LAK and HSE06, and η here in r²SCAN", "rows": ["In 9 (4 O and 1 H, was 5 O) 1.93 257 280 276 294 0.74", "In 13 (4 O, was 6 O) 2.49 -302 -246 -245 -261 0.16", "O 150 (In2Zn2) 2.70 1.26 -1.04 -0.88 -1.22 0.78", "O 145 (In3Zn) 2.71 2.17 2.96 2.85 3.03 0.56", "O 107 (In3Zn) 2.80 -2.61 -3.49 -3.26 -3.67 0.32", "Zn 36 (5 O) 2.87 12.6 12.8 13.1 13.0 0.58", "In 6 (5 O, was 6 O) 2.88 269 230 227 243 0.46", "O 116 (InZn3) 2.91 2.79 -2.21 -2.12 -2.24 0.65", "O 117 (In3Zn) 2.97 2.49 2.60 2.45 2.76 0.52", "O 148 (In2Zn2) 3.16 2.93 2.72 2.53 2.88 0.50", "O 93 (In2Zn2) 3.23 1.93 2.32 2.26 2.36 0.40", "O 74 (InZn3) 3.32 4.52 3.80 3.50 4.03 0.50", "O 140 (In2Zn) 3.41 4.59 4.44 4.04 4.73 0.86", "Zn 51 (4 O) 3.50 -18.1 -14.9 -15.2 -15.5 0.86", "In 15 (6 O) 3.81 313 317 313 333 0.59", "O 82 (Zn4, was In2Zn3) 3.82 -2.65 2.20 2.08 2.27 0.73", "O 87 (InZn3) 3.88 3.08 3.35 3.06 3.53 0.67", "O 119 (In3, was In3Zn) 3.93 2.38 2.89 2.61 3.08 0.34"]}, "run_times": ["r²SCAN ground state, with core levels and field gradients, in VASP, 2 runs (156 atoms): 498 to 585 s each on 16 vCPUs (AMD EPYC, Intel Xeon).", "LAK ground state, with core levels and field gradients, in VASP (156 atoms): 481 s on 16 vCPUs (Intel Xeon).", "HSE06 ground state, with core levels and field gradients, in VASP (156 atoms): 2,251 s on 16 vCPUs (AMD EPYC)."]}